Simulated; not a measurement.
{"formula": "FeRu2Ir3", "space_group": "P2_1/m", "property": "magnetic ground state among collinear orders", "method": {"name": "r²SCAN", "program": "dft", "known_error": "On metals of V to Ni other than oxides and halides in our tests, it told rightly whether a magnet has a net moment or is an antiferromagnet in 82 of 96, made strong magnets' net moments 14% too large on average, and gave moments to 13 of 22 that have no magnetic order. Its competing phases and elements may have used any of our builds. Put on one zero, their energies agreed within 0.13 meV per atom in nine of ten, but about one magnetic run in fifty ended in another state."}, "notes": ["The moments are spins alone, and a site's is that within a sphere whose radius is about 0.4 of its atom's shortest bond.", "A label such as Ru2 counts that element's sites, in the structure's order.", "The values with spin–orbit coupling rest on a further run, with no atom moved and the spins started along c. All the others leave it out.", "r²SCAN puts the magnetic metals Cr, Fe and Co too low in energy beside many of their compounds, so one that has been made can seem unstable, most of all where that element is among its competing phases.", "Plain r²SCAN's moments in the antiferromagnetic metals that we tested were about right where the measured ones are large, but 1 to 2 μB too high where those are about 2 μB or less. Plain r²SCAN also gives moments, small or large, to many metals that have no magnetic order."], "caution": "Some of these results are doubtful; see the notes after them.", "structure": {"cell": {"a": 5.372, "b": 3.787, "c": 8.059, "beta": 90.38}, "sites": [["Fe", "2e", 0.1287, 0.25, 0.2506], ["Ru", "2e", 0.1222, 0.25, 0.5813], ["Ru", "2e", 0.6237, 0.25, 0.92], ["Ir", "2e", 0.1233, 0.25, 0.9152], ["Ir", "2e", 0.6255, 0.25, 0.2481], ["Ir", "2e", 0.6308, 0.25, 0.5838]], "relaxed_in": "r²SCAN", "starting_structure": "a calculated one from the Alexandria database"}, "values": {"magnetic_order": "antiferromagnetic", "kind_of_order_is_decided_in_this_method": true, "net_moment_μB_per_formula_unit": 0.0, "site_moments_μB": {"Fe": [3.01, -3.01], "Ru2": [0.11, -0.11], "Ir2": [0.1, -0.1], "Ir3": [0.08, -0.08]}, "with_spin_orbit": {"sizes_of_spin_moments_μB": {"Fe": 3.01}}, "without_it_on_the_same_k_points": {"sizes_of_spin_moments_μB": {"Fe": 3.02}}, "list_of_orders": [{"order": "the ground state's order (spins opposed in none of the Fe–Fe pairs at 3.79 Å, all at 4.65 Å and none at 5.98 Å)", "energy_meV_per_magnetic_atom": -26}, {"order": "parallel spins", "energy_meV_per_magnetic_atom": 0}, {"order": "spins opposed in all of the Fe–Fe pairs at 3.79 Å, half at 4.65 Å and half at 5.98 Å", "energy_meV_per_magnetic_atom": 6.6}, {"order": "spins opposed in half of the Fe–Fe pairs at 3.79 Å, 3/4 at 4.65 Å and 1/4 at 5.98 Å", "energy_meV_per_magnetic_atom": 16.0}]}, "ground_state": {"method": "r²SCAN", "program": "dft", "energy_above_hull_meV_per_atom": 77}, "notes_on_the_results": {"notes": ["By their coarse meshes of k-points, the list's energies can be several meV off.", "Spins are parallel out to 3.79 Å, and opposed in all of the Fe–Fe pairs at 4.66 Å and in all at 5.37 Å. The spins form (100) layers 1.4 to 4.0 Å apart, two up and two down.", "This is the lowest state found from 12 collinear starts. The list's distances and energies, per Fe, are from rougher runs with fewer k-points, on the structure relaxed from parallel spins. With the two compared states relaxed and with the full k-points, this state lies 25 meV per Fe below parallel spins. The list leaves out further states, from +22 up."]}}